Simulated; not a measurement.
{"formula": "Cu2ZnSiSe2S2", "space_group": "C2", "property": "Bader charges", "method": {"name": "r²SCAN, with Bader's analysis of the density", "program": "our DFT code", "known_error": "In our tests on over 100 crystals, our DFT code's and VASP's mean charges of an element differed by 0.01 e in the median, and by about 0.3 e at most, in perchlorates, where our DFT code's match a calculation with all the electrons."}, "notes": ["A Bader charge is not an oxidation state: in a salt it's usually smaller, and in an alloy it also counts how the atoms share the space.", "Our own script averages the atoms' charges, and gives any maximum of the density on a bond between two like atoms of a non-metal or metalloid to those atoms.", "The remaining notes are on the crystal's structure and ground state.", "r²SCAN puts Cu's and Ag's filled d levels too high, so such a compound's gap is typically 0.6 to 1.1 eV too narrow, and can close."], "structure": {"cell": {"a": 12.006, "b": 5.363, "c": 5.373, "beta": 116.04}, "sites": [["Cu", "4c", 0.2502, 0, 0.2811], ["Zn", "2a", 0, 0.4911, 0], ["Si", "2b", 0, 0.0148, 0.5], ["Se", "4c", 0.1277, 0.7682, 0.8631], ["S", "4c", 0.1204, 0.2381, 0.3859]], "relaxed_in": "r²SCAN", "starting_structure": "a calculated one from the Open Quantum Materials Database"}, "values": {"mean_charges_e": {"Cu": 0.48, "Zn": 0.9, "Si": 2.37, "Se": -0.96, "S": -1.15}, "mean_basin_volumes_Å3": {"Cu": 14.2, "Zn": 13.9, "Si": 7.6, "Se": 28.1, "S": 24.6}}, "ground_state": {"method": "r²SCAN", "program": "our DFT code", "energy_above_hull_meV_per_atom": 10, "magnetic_order": "none"}, "run_times": {"this_property": ["Our DFT code, r²SCAN single point with Bader charges (8 atoms, 240 k-points): 19 s on 4 vCPUs (AMD EPYC)."]}}